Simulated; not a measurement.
{"formula": "Zn4Se3S", "space_group": "P-43m", "property": "dielectric response", "method": {"name": "r²SCAN perturbation theory, at 0 K", "program": "dft", "known_error": "In our tests against measurements, in r²SCAN, electronic permittivities of main-group and closed-shell compounds were typically 4% too high (65 crystals), and static ones under 20 were 4% off (85, mostly measured at room temperature)."}, "notes": ["The indices and the reflectance, at normal incidence, hold well below the gap and above the vibrations, and the polarisability is by Clausius and Mossotti's relation.", "Tensors have x along a and y in the plane of a and b, and a Born tensor is that of the atom at its site's listed position, with a row for each direction of the field.", "The listed frequencies are harmonic, at Γ and transverse, with each degenerate set given once. Stability away from Γ wasn't calculated.", "The static permittivity is for a cell that keeps its shape, so it leaves out any part from a piezoelectric strain.", "The remaining notes are on the crystal's structure and ground state.", "The gap in r²SCAN is typically 20 to 30% too narrow, by our tests."], "caution": "Some of these results are doubtful; see the notes after them.", "values": {"static_permittivity": 9.27, "electronic_permittivity": 6.15, "ionic_permittivity": 3.11, "refractive_index": 2.48, "principal_refractive_indices": [2.48, 2.48, 2.48], "birefringence": 0.0, "reflectance_below_the_gap": 0.181, "electronic_polarisability_Å3_per_formula_unit": 26.5, "static_permittivity_tensor": [[9.27, 0, 0], [0, 9.27, 0], [0, 0, 9.27]], "electronic_permittivity_tensor": [[6.15, 0, 0], [0, 6.15, 0], [0, 0, 6.15]], "born_charges_e": [{"site": "Zn", "mean": 2.04, "tensor": [[2.04, -0.01, -0.01], [-0.01, 2.04, -0.01], [-0.01, -0.01, 2.04]]}, {"site": "Se", "mean": -1.98, "tensor": [[-1.89, 0, 0], [0, -2.02, 0], [0, 0, -2.02]]}, {"site": "S", "mean": -2.23}], "infrared_active_frequencies_cm-1": [78, 204, 210, 284], "permittivity_that_each_adds": [0.0, 1.06, 1.45, 0.61], "other_optical_frequencies_cm-1": [75, 200, 204, 214], "highest_polar_longitudinal_frequency_cm-1": 305}, "structure": {"cell": {"a": 5.597}, "sites": [["Zn", "4e", 0.2436, 0.2436, 0.2436], ["Se", "3c", 0, 0.5, 0.5], ["S", "1a", 0, 0, 0]], "relaxed_in": "r²SCAN", "starting_structure": "an ordered model of a disordered alloy, made by putting other elements into a structure from the Materials Project or the Crystallography Open Database and relaxing it with the learned potential PET-OMat"}, "ground_state": {"method": "r²SCAN", "program": "dft", "energy_above_hull_meV_per_atom": 7, "magnetic_order": "none"}, "notes_on_the_results": {"notes": ["The k-mesh may be coarse for the vibrations. It wasn't refined further, since a small error in their forces would change the static permittivity by under 4%.", "Of the 3.11 that the ions add to the mean permittivity, 1.45 comes from the vibration at 210 cm⁻¹ (kinetic energy 56% Se and 43% Zn), 1.06 from that at 204 cm⁻¹ (77% Se and 23% Zn) and 0.61 from that at 284 cm⁻¹ (86% S and 12% Zn). The polar vibrations' mean frequency, weighted by what each adds and taken over inverse squares, is 218 cm⁻¹.", "The lowest optical vibration's kinetic energy is 62% Zn and 38% Se, and the highest one's 86% S and 12% Zn."]}, "run_times": {"this_property": ["r²SCAN DFPT Γ-point phonons, permittivity and Born charges with their ground state (8 atoms, 5×5×5 k-mesh, 5×5×5 k-mesh for the density and further k-points of its own for the field's response): 20 s on 16 vCPUs (AMD EPYC)."]}}